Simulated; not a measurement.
{"formula": "Mn2RhCu", "space_group": "Pmm2", "property": "magnetic ground state among collinear orders", "method": {"name": "r²SCAN", "program": "dft", "known_error": "On metals of V to Ni other than oxides and halides in our tests, it told rightly whether a magnet has a net moment or is an antiferromagnet in 82 of 96, made strong magnets' net moments 14% too large on average, and gave moments to 13 of 22 that have no magnetic order. Its competing phases and elements may have used any of our builds. Put on one zero, their energies agreed within 0.13 meV per atom in nine of ten, but about one magnetic run in fifty ended in another state."}, "notes": ["The moments are spins alone, and a site's is that within a sphere whose radius is about 0.4 of its atom's shortest bond.", "A label such as Mn1 counts that element's sites, in the structure's order.", "The polarisation is averaged over about 0.1 eV.", "Moments that are too large can reverse the polarisation's sign, as they do in iron.", "In our tests r²SCAN made most magnetic metals' net moments too large, a few by over half. A weak moment can be several times too large, and even a large one may not be real.", "r²SCAN's large moments on Mn made several metals' volumes over 5% too large in our tests."], "caution": "Some of these results are doubtful; see the notes after them.", "structure": {"cell": {"a": 2.896, "b": 3.494, "c": 5.329}, "sites": [["Mn", "1a", 0, 0, 0], ["Mn", "1d", 0.5, 0.5, 0.2695], ["Rh", "1a", 0, 0, 0.5163], ["Cu", "1d", 0.5, 0.5, 0.7676]], "relaxed_in": "r²SCAN", "starting_structure": "a calculated one from the Alexandria database"}, "values": {"magnetic_order": "ferrimagnetic", "kind_of_order_is_decided_in_this_method": true, "net_moment_μB_per_formula_unit": 0.02, "magnetisation_T": 0.004, "site_moments_μB": {"Mn1": 3.78, "Mn2": -3.75, "Rh": -0.11, "Cu": 0.06}, "spin_polarisation_at_fermi_level_percent": 7, "list_of_orders": [{"order": "the ground state's order (spins opposed in all of the Mn1–Mn2 pairs at 2.69 Å, none of the Mn1–Mn1 pairs at 3.49 Å and all of the Mn1–Mn2 pairs at 4.51 Å)", "energy_meV_per_magnetic_atom": -385}, {"order": "spins opposed in all of the Mn1–Mn2 pairs at 2.69 Å, none of the Mn1–Mn1 pairs at 3.49 Å and none of the Mn1–Mn2 pairs at 4.51 Å", "energy_meV_per_magnetic_atom": -282}, {"order": "spins opposed in half of the Mn1–Mn2 pairs at 2.69 Å, none of the Mn1–Mn1 pairs at 3.49 Å and half of the Mn1–Mn2 pairs at 4.51 Å", "energy_meV_per_magnetic_atom": -240}, {"order": "parallel spins", "energy_meV_per_magnetic_atom": 0}]}, "ground_state": {"method": "r²SCAN", "program": "dft", "energy_above_hull_meV_per_atom": 119}, "notes_on_the_results": {"notes": ["By their coarse meshes of k-points, the list's energies can be several meV off.", "The crystal lies 119 meV per atom above another structure of this formula, one from our own calculations in space group I4/mmm.", "Its opposed Mn moments are equal, as in an antiferromagnet, and it counts as ferrimagnetic only because no symmetry relates their sites. Spins are opposed in all of the Mn1–Mn2 pairs at 2.69 Å and in none of the Mn1–Mn1 pairs at 2.90 Å.", "This is the lowest state found from 22 collinear starts. The list's distances and energies, per Mn, are from rougher runs with fewer k-points, on one structure close to the final one. With the two compared states relaxed and with the full k-points, this state lies 291 meV per Mn below parallel spins. The list leaves out further states, from −208 up."]}}